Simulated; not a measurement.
{"formula": "SrRhBN", "space_group": "P4/nmm", "property": "electric field gradients and quadrupole couplings", "method": {"name": "r²SCAN", "program": "dft", "known_error": "In our tests on 74 crystals, 83 quadrupole couplings of various elements lay typically 10% from the measured ones, and within 25% four times in five, though small ones can be far off."}, "notes": ["The gradients are for atoms at rest. Vzz is the tensor's principal value of largest size. A coupling is the size of eQVzz/h, for the isotope's tabulated quadrupole moment Q (Stone, IAEA, INDC(NDS)-0833, 2021)."], "caution": "Some of these results are doubtful; see the notes after them.", "structure": {"origin_choice": 2, "cell": {"a": 3.782, "c": 7.959}, "sites": [["Sr", "2c", 0.25, 0.25, 0.3368], ["Rh", "2a", 0.75, 0.25, 0], ["B", "2c", 0.25, 0.25, 0.841], ["N", "2c", 0.25, 0.25, 0.6678]], "relaxed_in": "r²SCAN", "starting_structure": "a calculated one from the Alexandria database"}, "values": {"sites": {"Sr": {"Vzz_1e21_V_per_m2": 2.56, "asymmetry": 0.0, "isotope": "87Sr", "quadrupole_coupling_size_MHz": 18.9, "highest_NQR_line_MHz": 3.15}, "Rh": {"Vzz_1e21_V_per_m2": null}, "B": {"Vzz_1e21_V_per_m2": -2.25, "asymmetry": 0.0, "Vzz_axis": "along c (towards a neighbouring N)", "isotope": "11B", "quadrupole_coupling_size_MHz": 2.21, "highest_NQR_line_MHz": 1.1}, "N": {"Vzz_1e21_V_per_m2": -1.92, "asymmetry": 0.0, "isotope": "14N", "quadrupole_coupling_size_MHz": 0.951, "highest_NQR_line_MHz": 0.714}}}, "ground_state": {"method": "r²SCAN", "program": "dft", "energy_above_hull_meV_per_atom": 28, "magnetic_order": "none"}, "notes_on_the_results": {"notes": ["In 10²¹ V/m², Vzz comes out as −0.46 (asymmetry 0.00) at Rh. That isn't given as a value, since it changes much with the k-points.", "By Löwdin's projections, B's p orbital along the axis of Vzz holds 0.87 electrons, and the two across it 0.72 each on average. These counts move charge from anions to cations, so they compare only between sites with like neighbours, and to about 0.03 electron. In our tests an imbalance of under 0.2 electron followed the gradient poorly.", "At Sr and N, a coarser mesh of k-points may change the gradient by up to a quarter, or by 0.04 × 10²¹ V/m² where it is small."]}, "run_times": {"this_property": ["r²SCAN single point with electric field gradients (8 atoms, 3,388 k-points): 12 s on 16 vCPUs (AMD EPYC).", "r²SCAN single point with electric field gradients (8 atoms, 1,620 k-points): 19 s on 4 vCPUs (AMD EPYC).", "r²SCAN single point (8 atoms, 810 k-points): 16 s on 4 vCPUs (AMD EPYC).", "Together these used 5.5 vCPU-minutes."]}}